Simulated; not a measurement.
{"material": "amorphous Y₀.₇Ta₀.₃O₁.₃₁N₀.₃₃ on monolayer MoS₂", "family": "amorphous insulators on monolayer channels", "design": {"channel": "MoS2", "host": "Y", "guest": "Ta", "share": 0.3, "nitrogen": 0.2}, "what": "one periodic stack of amorphous Y₀.₇Ta₀.₃O₁.₃₁N₀.₃₃ and monolayer MoS₂, with two interfaces", "formula": "Mo12Ta12Y28H8N14O55S24", "method": "A stack is periodic, with one perfect trigonal prismatic sheet of 12 formula units between the two faces of a film of the insulator. The film was melted and quenched alone by the learned potential PET-MAD, with every mass set to 25 u, and four hydrogens on each face, which extra anions balance (two H₂O in an oxide). Restraints kept it within 21 Å, the anions apart, and each hydrogen on an anion near its face. That potential, with D3's dispersion, laid the sheet on the film and set the stack's height. Then r²SCAN+rVV10 relaxed its atoms for up to about eight steps at Γ, and r²SCAN at one other k-point lined up the sheet and the film's middle by the potentials at their atoms. The insulator's edges are medians over 6 cells of the glass alone, which PET-MAD quenched and r²SCAN relaxed. They are from PBE0 with 1/ε∞ of exact exchange, in one snapshot of PET-MAD's zero-point and 300 K vibrations. The sheet is cut from the 2H crystal, as r²SCAN+rVV10 relaxes that. Its edges are the free sheet's in HSE06, each moved as spin–orbit coupling moves r²SCAN's. The code is our DFT code, but for the crystal, the spin–orbit shifts and the glass's ε∞, which are VASP's.", "check_against_measurements": {"summary": "This method failed its check, against 20 barriers for holes by photoemission on MoS₂ and WS₂ of one or more layers. A change of insulator was 1.31 eV off (root mean square), where 0.5 was allowed and predicting no change gives 1.28. The values were 1.0 eV off, and the worst, one each of TiO₂ and ZnO, 2.5 eV. Three changes of channel on silica were 0.95 eV off, against 0.57. Six conduction edges by internal photoemission were from 0.4 eV too low to 1.4 eV too high. These figures are from before hydrogen was tethered to the anions in the melt. The channel's gap, which the barrier for electrons subtracts, is unchecked, as are the density, the permittivity and the bonds.", "properties": {}}, "caveats": ["The barriers rest on the dipoles of the film's faces, which the potential and the assumed amount of hydrogen set, and the standard errors leave that out. The potential feels no long-range field, and nothing keeps a film unpolarised. So a stack's barriers are for the film's middle, between faces whose own can differ by 2 eV. An insulator that is grown on a sheet may meet it quite differently, and its screening of the sheet's gap isn't included.", "A stack has a gap if r²SCAN gives it over 0.3 eV at its one k-point. The others are averaged in, and the mean is unsound if they are the majority.", "By our own rule, a cell is partly crystallised if its cations' strongest Bragg peak is over half a perfect crystal's. Glassy ones have 0.15 to 0.4 of it, and some lie between.", "The hybrid's gaps of these glasses can miss those of real films by about 2 eV either way. Silica's is 9.9 eV against a measured 8.9 (Afanas'ev and Stesmans, 2000).", "The quick quench leaves defects in some films, such as molecules of water, or silicon with under four anions."], "this_stack": {"electron_barrier_ev": 2.95, "hole_barrier_ev": -0.119, "r2scan_gap_at_one_k_point_ev": 0.893}, "mean_of_all_stacks": {"electron_barrier_ev": 3.009, "hole_barrier_ev": -0.177, "percent_with_a_gap": 86.667}, "partly_crystallised": false, "strongest_bragg_peak_of_the_cations": 0.24, "closest_pair_across_without_hydrogen": {"atoms": "S–N", "angstrom": 2.72}, "hydrogens_on_no_anion": 0, "oxygens_with_two_or_more_hydrogens": 0, "quench_ps": 13.8, "structure_from_learned_potential": {"lattice_angstrom": [[11.0, 0.0, 0.0], [-5.5, 9.526, 0.0], [0.0, 0.0, 25.554]], "sites_fractional": [["Mo", 0.18, 0.6737, 0.0618], ["S", 0.8456, 0.3395, 0.0008], ["S", 0.8481, 0.3428, 0.1227], ["Mo", 0.3461, 0.0088, 0.0626], ["S", 0.013, 0.6748, 0.001], ["S", 0.0121, 0.673, 0.1222], ["Mo", 0.179, 0.1729, 0.0616], ["S", 0.848, 0.8416, 0.0009], ["S", 0.8459, 0.84, 0.1228], ["Mo", 0.3472, 0.5072, 0.0609], ["S", 0.0129, 0.1735, 0.0009], ["S", 0.014, 0.1749, 0.1228], ["Mo", 0.514, 0.8416, 0.0616], ["S", 0.178, 0.5056, 0.0009], ["S", 0.1806, 0.5069, 0.1223], ["Mo", 0.5144, 0.3407, 0.0617], ["S", 0.1795, 0.0064, 0.0012], ["S", 0.1788, 0.0081, 0.123], ["Mo", 0.6805, 0.674, 0.0612], ["S", 0.3475, 0.3389, 0.0009], ["S", 0.3462, 0.3402, 0.1217], ["Mo", 0.8481, 0.0074, 0.0623], ["S", 0.5136, 0.6751, 0.0001], ["S", 0.514, 0.6761, 0.121], ["Mo", 0.6792, 0.174, 0.0624], ["S", 0.348, 0.8444, 0.0022], ["S", 0.3465, 0.8406, 0.1228], ["Mo", 0.845, 0.5067, 0.061], ["S", 0.513, 0.1734, 0.0011], ["S", 0.513, 0.1749, 0.1233], ["Mo", 0.0131, 0.8417, 0.0621], ["S", 0.6798, 0.507, 0.0001], ["S", 0.6809, 0.508, 0.122], ["Mo", 0.0131, 0.3396, 0.0617], ["S", 0.6824, 0.0083, 0.0022], ["S", 0.6803, 0.0072, 0.123], ["O", 0.9079, 0.2946, 0.8398], ["Ta", 0.3185, 0.7641, 0.6239], ["O", 0.5637, 0.9226, 0.3756], ["O", 0.8551, 0.0427, 0.6495], ["O", 0.1705, 0.2121, 0.3477], ["Y", 0.37, 0.4918, 0.6161], ["O", 0.7032, 0.1724, 0.7612], ["O", 0.3802, 0.4561, 0.5329], ["Y", 0.6575, 0.2026, 0.845], ["Y", 0.8127, 0.7041, 0.564], ["O", 0.6309, 0.7134, 0.4503], ["O", 0.3503, 0.1708, 0.4079], ["Y", 0.0105, 0.5411, 0.5965], ["O", 0.0673, 0.322, 0.5817], ["Y", 0.1613, 0.4135, 0.5009], ["Y", 0.8136, 0.5454, 0.7978], ["O", 0.8176, 0.609, 0.2862], ["O", 0.278, 0.4045, 0.883], ["O", 0.6017, 0.5986, 0.6288], ["N", 0.2722, 0.6241, 0.5731], ["O", 0.4059, 0.4514, 0.7779], ["O", 0.3286, 0.4824, 0.3442], ["Ta", 0.9199, 0.2839, 0.7671], ["O", 0.3062, 0.9277, 0.5845], ["N", 0.2061, 0.913, 0.4661], ["Y", 0.8548, 0.7924, 0.3458], ["O", 0.7164, 0.5205, 0.5091], ["Ta", 0.7599, 0.0642, 0.3797], ["Y", 0.8082, 0.431, 0.3493], ["N", 0.3823, 0.0465, 0.2811], ["Y", 0.1142, 0.6573, 0.4359], ["O", 0.865, 0.8112, 0.6399], ["O", 0.8182, 0.547, 0.6292], ["O", 0.0232, 0.5084, 0.371], ["O", 0.6776, 0.8051, 0.5528], ["O", 0.6515, 0.4641, 0.7241], ["O", 0.6874, 0.7582, 0.7167], ["Ta", 0.3678, 0.3295, 0.3635], ["O", 0.6438, 0.396, 0.8482], ["O", 0.2798, 0.818, 0.3721], ["O", 0.4996, 0.9123, 0.5064], ["Y", 0.4564, 0.6941, 0.5112], ["O", 0.9651, 0.9181, 0.5148], ["Ta", 0.1432, 0.9202, 0.5325], ["O", 0.8495, 0.2278, 0.3368], ["N", 0.8512, 0.6495, 0.4036], ["Ta", 0.2253, 0.8817, 0.3139], ["Y", 0.6653, 0.2823, 0.6937], ["O", 0.6786, 0.3773, 0.42], ["O", 0.5237, 0.9262, 0.6216], ["N", 0.5354, 0.5425, 0.2204], ["Y", 0.1448, 0.5025, 0.8499], ["Ta", 0.6133, 0.5367, 0.2813], ["N", 0.7493, 0.1313, 0.4448], ["O", 0.9602, 0.1376, 0.7476], ["O", 0.5423, 0.1927, 0.6166], ["O", 0.0124, 0.5945, 0.8257], ["Y", 0.0935, 0.3753, 0.3282], ["N", 0.1471, 0.6864, 0.6591], ["O", 0.6256, 0.6793, 0.3284], ["Y", 0.3818, 0.8663, 0.8391], ["O", 0.1685, 0.2372, 0.4648], ["Y", 0.4673, 0.6647, 0.7529], ["Y", 0.1082, 0.0567, 0.4147], ["N", 0.749, 0.1363, 0.5549], ["Y", 0.7582, 0.3136, 0.488], ["N", 0.5178, 0.1672, 0.5056], ["Ta", 0.6813, 0.5569, 0.4409], ["O", 0.2605, 0.698, 0.8979], ["O", 0.4747, 0.4498, 0.4233], ["O", 0.1411, 0.7483, 0.264], ["O", 0.7812, 0.3691, 0.2621], ["O", 0.9006, 0.7151, 0.735], ["O", 0.2301, 0.1674, 0.7999], ["O", 0.0762, 0.4427, 0.2548], ["N", 0.5095, 0.3561, 0.3152], ["O", 0.8621, 0.3221, 0.6464], ["N", 0.1122, 0.4235, 0.7564], ["Y", 0.3766, 0.2709, 0.4936], ["O", 0.2387, 0.1149, 0.5565], ["Y", 0.2043, 0.2866, 0.737], ["Y", 0.6538, 0.8328, 0.6378], ["O", 0.0273, 0.7269, 0.5545], ["Y", 0.9774, 0.5448, 0.2309], ["O", 0.4134, 0.6807, 0.6698], ["N", 0.4282, 0.1046, 0.8273], ["O", 0.4364, 0.1419, 0.714], ["O", 0.9882, 0.4695, 0.5017], ["O", 0.1594, 0.0447, 0.7056], ["N", 0.869, 0.9763, 0.3973], ["O", 0.0888, 0.9173, 0.3412], ["Y", 0.7863, 0.9589, 0.49], ["Ta", 0.7504, 0.6239, 0.6813], ["Ta", 0.8883, 0.196, 0.6078], ["O", 0.8735, 0.4323, 0.7418], ["O", 0.2982, 0.6654, 0.7976], ["Y", 0.4572, 0.6822, 0.3838], ["Y", 0.9357, 0.94, 0.7123], ["N", 0.2925, 0.6164, 0.4495], ["O", 0.5732, 0.0075, 0.8905], ["Ta", 0.3055, 0.0572, 0.7695], ["Y", 0.4157, 0.3332, 0.8422], ["Y", 0.444, 0.0032, 0.4384], ["O", 0.2991, 0.3087, 0.6595], ["Y", 0.1094, 0.6367, 0.745], ["O", 0.2273, 0.8633, 0.7753], ["O", 0.5521, 0.8798, 0.786], ["Ta", 0.5375, 0.064, 0.5624], ["Y", 0.3156, 0.1238, 0.6399], ["H", 0.7784, 0.2802, 0.2595], ["H", 0.4093, 0.0466, 0.2431], ["H", 0.4341, 0.148, 0.2943], ["H", 0.4653, 0.5216, 0.1922], ["H", 0.6243, 0.9717, 0.7739], ["H", 0.2293, 0.7128, 0.9311], ["H", 0.6239, 0.975, 0.9114], ["H", 0.2696, 0.3945, 0.9205]]}, "structure_after_r2scan": {"lattice_angstrom": [[11.0, 0.0, 0.0], [-5.5, 9.526, 0.0], [0.0, 0.0, 25.554]], "sites_fractional": [["Mo", 0.2327, 0.7042, 0.0669], ["S", 0.8989, 0.3718, 0.006], ["S", 0.899, 0.3722, 0.1285], ["Mo", 0.3981, 0.038, 0.0666], ["S", 0.0649, 0.7048, 0.0062], ["S", 0.0653, 0.7048, 0.1278], ["Mo", 0.2313, 0.204, 0.0661], ["S", 0.8984, 0.872, 0.0059], ["S", 0.8984, 0.8722, 0.1282], ["Mo", 0.3996, 0.5387, 0.0667], ["S", 0.0646, 0.2052, 0.0057], ["S", 0.0659, 0.2048, 0.1282], ["Mo", 0.5651, 0.8715, 0.0657], ["S", 0.2314, 0.5371, 0.006], ["S", 0.2336, 0.5383, 0.1284], ["Mo", 0.5655, 0.3715, 0.0672], ["S", 0.2311, 0.0372, 0.0053], ["S", 0.2318, 0.0384, 0.1278], ["Mo", 0.7311, 0.7051, 0.0671], ["S", 0.3996, 0.3711, 0.0056], ["S", 0.3978, 0.3705, 0.1272], ["Mo", 0.8985, 0.0387, 0.067], ["S", 0.5657, 0.7047, 0.005], ["S", 0.5651, 0.7053, 0.1278], ["Mo", 0.7314, 0.205, 0.0671], ["S", 0.3973, 0.871, 0.0055], ["S", 0.3993, 0.8713, 0.1278], ["Mo", 0.8973, 0.5378, 0.0668], ["S", 0.5655, 0.205, 0.0057], ["S", 0.5644, 0.2041, 0.1282], ["Mo", 0.0649, 0.8719, 0.067], ["S", 0.7314, 0.5384, 0.0059], ["S", 0.7307, 0.5386, 0.1288], ["Mo", 0.0661, 0.3718, 0.0674], ["S", 0.7328, 0.0396, 0.0057], ["S", 0.7307, 0.0372, 0.1278], ["O", 0.8988, 0.2822, 0.838], ["Ta", 0.3043, 0.7547, 0.622], ["O", 0.5445, 0.9192, 0.3752], ["O", 0.8408, 0.0348, 0.6482], ["O", 0.1476, 0.2036, 0.3473], ["Y", 0.3527, 0.4812, 0.6147], ["O", 0.6945, 0.1592, 0.7579], ["O", 0.3652, 0.4483, 0.5312], ["Y", 0.6452, 0.1888, 0.8411], ["Y", 0.7977, 0.6971, 0.5617], ["O", 0.6066, 0.7011, 0.446], ["O", 0.3306, 0.1603, 0.4047], ["Y", 0.9963, 0.5337, 0.5948], ["O", 0.0566, 0.3121, 0.58], ["Y", 0.1459, 0.4059, 0.4997], ["Y", 0.8038, 0.5355, 0.7953], ["O", 0.7914, 0.5986, 0.2833], ["O", 0.2746, 0.3981, 0.8828], ["O", 0.5855, 0.5899, 0.6278], ["N", 0.2552, 0.6154, 0.5709], ["O", 0.3948, 0.4414, 0.7761], ["O", 0.3074, 0.4736, 0.3422], ["Ta", 0.9099, 0.2715, 0.7653], ["O", 0.2935, 0.9187, 0.5809], ["N", 0.1891, 0.9016, 0.4635], ["Y", 0.8292, 0.7869, 0.3451], ["O", 0.6966, 0.514, 0.5066], ["Ta", 0.7423, 0.058, 0.3776], ["Y", 0.7864, 0.4265, 0.349], ["N", 0.3561, 0.0353, 0.2818], ["Y", 0.0963, 0.6478, 0.4358], ["O", 0.8493, 0.8018, 0.6378], ["O", 0.8022, 0.5376, 0.6266], ["O", 0.9999, 0.4961, 0.3705], ["O", 0.662, 0.7964, 0.5507], ["O", 0.6399, 0.4528, 0.7223], ["O", 0.6733, 0.7492, 0.7152], ["Ta", 0.3452, 0.32, 0.362], ["O", 0.6338, 0.3826, 0.845], ["O", 0.2588, 0.7996, 0.3687], ["O", 0.4953, 0.9077, 0.5027], ["Y", 0.4415, 0.6851, 0.5092], ["O", 0.9511, 0.9128, 0.5113], ["Ta", 0.1277, 0.9112, 0.5301], ["O", 0.8317, 0.2161, 0.3324], ["N", 0.8237, 0.6358, 0.3995], ["Ta", 0.1991, 0.8668, 0.3133], ["Y", 0.6554, 0.2725, 0.6918], ["O", 0.6538, 0.365, 0.4182], ["O", 0.5087, 0.9161, 0.6191], ["N", 0.5254, 0.5398, 0.2127], ["Y", 0.133, 0.4897, 0.8477], ["Ta", 0.5931, 0.5311, 0.2787], ["N", 0.7389, 0.1322, 0.4417], ["O", 0.9507, 0.1255, 0.7466], ["O", 0.5308, 0.1813, 0.6149], ["O", 0.0023, 0.5834, 0.8242], ["Y", 0.0719, 0.3658, 0.3276], ["N", 0.1328, 0.6818, 0.657], ["O", 0.6014, 0.6748, 0.3234], ["Y", 0.3671, 0.8544, 0.8392], ["O", 0.1529, 0.2293, 0.4633], ["Y", 0.455, 0.6547, 0.7514], ["Y", 0.0884, 0.0453, 0.4151], ["N", 0.7376, 0.1318, 0.5526], ["Y", 0.743, 0.3089, 0.4863], ["N", 0.5017, 0.1583, 0.5042], ["Ta", 0.6563, 0.5453, 0.4387], ["O", 0.2444, 0.686, 0.8999], ["O", 0.4496, 0.4355, 0.4222], ["O", 0.1149, 0.737, 0.2622], ["O", 0.7635, 0.3578, 0.2624], ["O", 0.8849, 0.7051, 0.7333], ["O", 0.2214, 0.1564, 0.7983], ["O", 0.0599, 0.4367, 0.253], ["N", 0.4895, 0.3539, 0.3128], ["O", 0.8512, 0.3145, 0.6439], ["N", 0.1021, 0.4126, 0.7544], ["Y", 0.3606, 0.2627, 0.4925], ["O", 0.2238, 0.1054, 0.5546], ["Y", 0.194, 0.2736, 0.7349], ["Y", 0.6398, 0.8247, 0.6362], ["O", 0.0111, 0.7191, 0.5522], ["Y", 0.9555, 0.5326, 0.2299], ["O", 0.3985, 0.6723, 0.6684], ["N", 0.4165, 0.0914, 0.8254], ["O", 0.4258, 0.1286, 0.712], ["O", 0.9734, 0.4637, 0.5002], ["O", 0.1499, 0.0343, 0.7047], ["N", 0.8475, 0.967, 0.3968], ["O", 0.0646, 0.9023, 0.3422], ["Y", 0.7664, 0.9548, 0.4885], ["Ta", 0.734, 0.6127, 0.679], ["Ta", 0.8775, 0.188, 0.6058], ["O", 0.8627, 0.4199, 0.7405], ["O", 0.2865, 0.6543, 0.7971], ["Y", 0.4314, 0.6776, 0.3812], ["Y", 0.9228, 0.9276, 0.71], ["N", 0.2748, 0.6085, 0.4481], ["O", 0.5593, 0.0004, 0.8928], ["Ta", 0.294, 0.0444, 0.7669], ["Y", 0.4064, 0.3215, 0.8391], ["Y", 0.4291, 0.9968, 0.4366], ["O", 0.2884, 0.2978, 0.6573], ["Y", 0.0994, 0.6257, 0.7429], ["O", 0.2167, 0.851, 0.7743], ["O", 0.5415, 0.8684, 0.7886], ["Ta", 0.5254, 0.0551, 0.5599], ["Y", 0.3039, 0.1121, 0.6376], ["H", 0.7648, 0.2706, 0.2656], ["H", 0.3847, 0.0354, 0.2441], ["H", 0.4107, 0.1362, 0.2954], ["H", 0.4242, 0.5149, 0.2057], ["H", 0.6119, 0.9573, 0.7737], ["H", 0.19, 0.7006, 0.926], ["H", 0.6155, 0.9645, 0.9076], ["H", 0.2763, 0.4002, 0.9205]]}, "definitions": "The barrier for holes is the channel's valence edge less the insulator's, and that for electrons is the insulator's conduction edge less the channel's. By our own rule, the glass's valence edge passes over one filled level for every 20 anions, which in oxides usually puts it 0.2 to 0.7 eV under the highest, and with nitrogen can put it further. Its conduction edge passes over up to as many empty levels that are spread over fewer than ten atoms.", "run_times": ["r²SCAN and HSE06 on the channel in our DFT code, 2 runs (3 to 12 atoms): 8 to 30 s each on 16 vCPUs (AMD EPYC, Intel Xeon).", "melt, quench and vibrations of the glass with PET-MAD, 6 runs (95 atoms): 1,697 to 2,143 s each on 4 vCPUs (AMD EPYC).", "r²SCAN relaxation of the glass in our DFT code, 6 runs (95 atoms): 144 to 539 s each on 16 vCPUs (AMD EPYC, Intel Xeon).", "levels of the glass in our DFT code, once with HSE06 and twice with dielectric-dependent PBE0, 6 runs (95 atoms): 181 to 455 s each on 16 vCPUs (AMD EPYC, Intel Xeon).", "melt and quench of the film with PET-MAD, 16 runs (117 atoms): 1,217 to 2,464 s each on 4 vCPUs (AMD EPYC).", "relaxation of the sheet on the film with PET-MAD and D3, 16 runs (153 atoms): 369 to 781 s each on 4 vCPUs (AMD EPYC).", "r²SCAN+rVV10 relaxation of the stack in our DFT code, 15 runs (153 atoms): 61 to 150 s each on 16 vCPUs (AMD EPYC, Intel Xeon).", "r²SCAN+rVV10 relaxation of the stack in our DFT code, with no result as it stopped with an error, 2 runs: 111 to 113 s each on 16 vCPUs (AMD EPYC)."]}